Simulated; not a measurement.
{"formula": "La2PdO4", "space_group": "P4/ncc", "property": "lattice thermal conductivity", "of": {"temperature_K": 300}, "method": {"name": "the phonons' Boltzmann equation with three-phonon, four-phonon and isotope scattering, and wave-like tunnelling between branches, on forces from r²SCAN", "program": "The DFT code, phono3py 4.13 and FourPhonon 1.3, with our own scripts for the force constants", "known_error": "In our test of r²SCAN near 300 K on 44 crystals that are bonded in three dimensions, it lay typically 13% above single crystals' measured values and 50% above polycrystals', and one in ten was off by a factor of 2."}, "notes": ["The crystal is taken as perfectly ordered, and any mixing of its elements on one kind of site, as in a solid solution, would usually lower the conductivity, and greatly if their masses differ widely.", "The conductivity is a mean over directions, for the perfect lattice as it is at 0 K, whether or not that survives to this temperature.", "The force constants were fitted to the forces in 50 randomly displaced supercells, with Born charges found by perturbation theory with r²SCAN.", "The strongest bonds set the cubic forces' share, which says little of a loosely held atom.", "The carriers' medians are weighted by the heat that each mode carries, and that of the free path needn't be the product of the other two. These medians follow whichever modes still carry the heat, so more scattering can raise them.", "Branches are counted from the lowest at each wavevector.", "The phonons' mesh has 175 wavevectors, and a listed mode's share of the heat is that of all its equivalent wavevectors together. The modes nearest Γ also stand for the longer waves that the mesh misses, so their shares, and those of the lowest frequencies, depend on the mesh.", "Tunnelling between branches is in the conductivity, and is left out of the shares of the heat and of the medians.", "Wavevectors q are in the reciprocal axes of the conventional cell.", "The remaining notes are on the crystal's structure and ground state.", "In our tests on compounds of Rh, Ir, Pd, Pt or Au with oxygen or a halogen, the gap in r²SCAN was typically 30 to 50% narrower than HSE06's, which may itself be too wide."], "caution": "The crystal's structure or ground state is in some doubt; see the notes after the results.", "values": {"conductivity_W_per_m_K": 7.3, "conductivity_by_axis_W_per_m_K": {"a": 7.3, "b": 7.3, "c": 7.3}, "isotopically_pure_conductivity_W_per_m_K": 7.3, "conductivity_in_100_nm_grains_W_per_m_K": 4.2, "conductivity_by_axis_within_one_100_nm_grain_W_per_m_K": {"a": 4.0, "b": 4.0, "c": 4.5}, "frequency_below_which_heat_is_carried_in_100_nm_grains_cm-1": {"50%": 61, "90%": 178}, "percent_of_heat_by_the_lowest_three_branches_in_100_nm_grains": 50, "lattice_thermal_diffusivity_mm2_per_s": 3.4, "isochoric_heat_capacity_MJ_per_m3_K": 2.16, "heat_carriers": {"median_free_path_nm": 72, "median_speed_km_per_s": 2.4, "median_lifetime_ps": 27, "percent_of_heat_capacity_that_carries_half_the_heat": 0.79}, "frequency_below_which_heat_is_carried_cm-1": {"50%": 47, "90%": 117}, "percent_of_heat_by_frequency_cm-1": {"0 to 40": 43, "40 to 60": 24, "60 to 80": 11, "80 to 100": 8, "100 to 120": 4, "120 to 140": 2, "140 to 160": 2, "160 to 180": 1, "180 to 200": 1, "over 200": 4}, "percent_of_heat_by_branch": {"1": 22, "2": 28, "3": 18, "4": 4, "5": 1, "6": 2, "7 to 84": 24}, "modes_that_carry_the_most_heat": [{"branch": 2, "at": "q = (1/5, 0, 0)", "equivalent_wavevectors": 4, "frequency_cm-1": 24, "speed_km_per_s": 2.8, "lifetime_ps": 170, "percent_of_heat": 7.8}, {"branch": 3, "at": "q = (1/5, 0, 0)", "equivalent_wavevectors": 4, "frequency_cm-1": 38, "speed_km_per_s": 4.4, "lifetime_ps": 48, "percent_of_heat": 5.5}, {"branch": 2, "at": "q = (1/5, 0, 1/7)", "equivalent_wavevectors": 8, "frequency_cm-1": 29, "speed_km_per_s": 2.6, "lifetime_ps": 80, "percent_of_heat": 5.2}, {"branch": 1, "at": "q = (1/5, 0, 1/7)", "equivalent_wavevectors": 8, "frequency_cm-1": 29, "speed_km_per_s": 2.6, "lifetime_ps": 63, "percent_of_heat": 4.2}, {"branch": 3, "at": "q = (0, 0, 1/7)", "equivalent_wavevectors": 2, "frequency_cm-1": 40, "speed_km_per_s": 5.3, "lifetime_ps": 54, "percent_of_heat": 3.8}, {"branch": 3, "at": "q = (1/5, 0, 1/7)", "equivalent_wavevectors": 8, "frequency_cm-1": 51, "speed_km_per_s": 4.1, "lifetime_ps": 23, "percent_of_heat": 3.6}, {"branch": 3, "at": "q = (1/5, 1/5, 0)", "equivalent_wavevectors": 4, "frequency_cm-1": 58, "speed_km_per_s": 4.6, "lifetime_ps": 31, "percent_of_heat": 3.2}, {"branch": 2, "at": "q = (1/5, 1/5, 1/7)", "equivalent_wavevectors": 8, "frequency_cm-1": 38, "speed_km_per_s": 2.6, "lifetime_ps": 50, "percent_of_heat": 3.0}], "heat_capacity_weighted_anharmonic_linewidth_percent_of_frequency": 1.4, "cubic_forces_at_classical_thermal_displacements_percent_of_harmonic": 18, "four_phonon_percent_of_heat_carrying_phonons_scattering": 3, "tunnelling_percent_of_conductivity": 5}, "structure": {"origin_choice": 2, "cell": {"a": 8.177, "c": 6.742}, "sites": [["La", "8f", 0.0708, 0.9292, 0.25], ["Pd", "4c", 0.25, 0.25, 0.062], ["O", "16g", 0.0091, 0.1796, 0.0735]], "relaxed_in": "r²SCAN", "starting_structure": "a calculated one from the Open Quantum Materials Database"}, "ground_state": {"method": "r²SCAN", "program": "dft", "energy_above_hull_meV_per_atom": 38, "magnetic_order": "none"}, "notes_on_the_results": {"notes": ["The conductivity would be 3% higher without four-phonon scattering, and 1% lower in the relaxation-time approximation.", "Our own correction for the longest sound waves, which phono3py's mesh samples poorly, gives 17% of the conductivity.", "The grains' walls are taken to scatter every phonon. The conductivity in grains includes 0.39 W/(m K) of tunnelling, which was calculated again with the walls' scattering added to the modes' widths. The values by axis within one grain include tunnelling.", "Tunnelling isn't calculated again for the mean values without four-phonon scattering and with one isotope of each element, but is held at 0.39 W/(m K).", "By the fitted force constants, the lowest optical mode at Γ is 63 cm⁻¹, moving the atoms mostly along c, with 76% of its kinetic energy on La and 17% on O; and the lowest mode of the waves that double the cell, at M, is 44 cm⁻¹, moving the atoms mostly perpendicular to c, with 42% of its kinetic energy on Pd, 35% on La and 23% on O. A mode can be low because its atoms are heavy, so these shares needn't show which atom is held most loosely.", "A separate calculation of its harmonic spectrum, by frozen waves, found no imaginary mode at its own wavevectors.", "The remaining notes are on the crystal's structure and ground state.", "Another structure of this formula, one from Alexandria in space group Cmce, lies 13 meV per atom below the crystal."]}, "run_times": {"this_property": ["Drawing of randomly displaced supercells: 3 s on 4 vCPUs (AMD EPYC).", "r²SCAN single point, 54 runs: from 18 s (112 atoms, 3 k-points) to 2.1 min (140 atoms, 2×2×2 k-mesh) on 16 vCPUs, summing to 48 min.", "r²SCAN DFPT permittivity and Born charges with their ground state (28 atoms, 36 k-points, further k-points of its own for the field's response): 78 s on 16 vCPUs (Intel Xeon).", "phono3py and FourPhonon, phonon Boltzmann transport with three-phonon scattering and randomly sampled four-phonon processes, after a fit of force constants to given forces (28 atoms, 175 three-phonon q-points): 2.6 min on 16 vCPUs (Intel Xeon).", "Together these used 14 vCPU-hours."]}}